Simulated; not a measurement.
{"formula": "Y4IrPd3", "space_group": "P4/mmm", "property": "electric field gradients and quadrupole couplings", "method": {"name": "r²SCAN", "program": "our DFT code", "known_error": "In our tests on 74 crystals, 83 quadrupole couplings of various elements lay typically 10% from the measured ones, and within 25% four times in five, though small ones can be far off."}, "notes": ["The gradients are for atoms at rest. Vzz is the tensor's principal value of largest size. A coupling is the size of eQVzz/h, for the isotope's tabulated quadrupole moment Q (Stone, IAEA, INDC(NDS)-0833, 2021). A site's number counts its element's sites in the structure's order. The gradients are calculated with harder PAW data than usual, which can change the gradients at elements other than Ir by about a tenth.", "Spin–orbit coupling is left out, which can move the gradients at and beside Ir. In our tests it moved some heavy elements' by next to nothing, and Bi's in Bi₂Se₃ by over half.", "The gradient at Ir is less sure than the known error says. In our repeats of gradients over 0.3 × 10²¹ V/m² that passed our other checks, our DFT code's and VASP's sizes differed by over a quarter at 17 of 48 sites of Ni and 12 of 44 of Ir, against 4% of all others."], "caution": "Some of these results are doubtful; see the notes after them.", "values": {"sites": {"Y1": {"Vzz_1e21_V_per_m2": 0.31, "asymmetry": 0.0}, "Y2": {"Vzz_1e21_V_per_m2": -0.84, "asymmetry": 0.0}, "Pd1": {"Vzz_1e21_V_per_m2": 0.74, "asymmetry": 0.0, "isotope": "105Pd", "quadrupole_coupling_size_MHz": 11.8, "highest_NQR_line_MHz": 3.53}, "Pd2": {"Vzz_1e21_V_per_m2": -0.88, "asymmetry": 0.0, "isotope": "105Pd", "quadrupole_coupling_size_MHz": 14.1, "highest_NQR_line_MHz": 4.23}}}, "structure": {"cell": {"a": 3.467, "c": 13.992}, "sites": [["Y", "2g", 0, 0, 0.1192], ["Y", "2g", 0, 0, 0.3733], ["Ir", "1c", 0.5, 0.5, 0], ["Pd", "1d", 0.5, 0.5, 0.5], ["Pd", "2h", 0.5, 0.5, 0.2488]], "relaxed_in": "r²SCAN", "starting_structure": "a calculated one from the Alexandria database"}, "ground_state": {"method": "r²SCAN", "program": "our DFT code", "energy_above_hull_meV_per_atom": 29, "magnetic_order": "none"}, "notes_on_the_results": {"notes": ["At Ir, a coarser mesh of k-points changes the gradient by 23%.", "By Löwdin's projections, Ir's d orbitals hold 8.16 electrons, and dxy + dx²−y² − (dxz + dyz)/2 − dz² is −0.02, with z along the axis of Vzz. These counts move charge from anions to cations, so they compare only between sites with like neighbours, and to about 0.03 electron. A positive imbalance makes Vzz more positive, but uneven p orbitals, which aren't counted, often outweigh it.", "The gradient at Pd1 and Pd2 is what is left of large parts that cancel. In our repeats of gradients over 0.3 × 10²¹ V/m² that passed our other checks, our DFT code's and VASP's sizes differed by over a quarter at 3 of 36 sites of Pd and 12 of 55 of Pt.", "At Y1, Y2, Pd1 and Pd2, a coarser mesh of k-points may change the gradient by up to a quarter, or by 0.04 × 10²¹ V/m² where it is small."]}, "run_times": {"this_property": ["Our DFT code, r²SCAN single point with electric field gradients (8 atoms, 2,312 k-points, 800 eV cutoff): 36 s on 16 vCPUs (AMD EPYC).", "Our DFT code, r²SCAN single point with electric field gradients (8 atoms, 1,176 k-points, 800 eV cutoff): 75 s on 4 vCPUs (AMD EPYC).", "Our DFT code, r²SCAN single point (8 atoms, 512 k-points): 25 s on 4 vCPUs (AMD EPYC).", "Together these used 16 vCPU-minutes."]}}